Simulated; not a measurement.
{"formula": "C32H28Br2N8O2", "space_group": "P-1", "property": "band gap", "method": {"name": "HSE06, without phonons or spin–orbit coupling, but for the values that name the coupling", "program": "dft", "known_error": ""}, "notes": ["Coordinates of k are in the reciprocal axes of the conventional cell."], "structure": {"cell": {"a": 6.91, "b": 10.367, "c": 11.199, "alpha": 76.49, "beta": 75.84, "gamma": 84.13}, "sites": [["C", "2i", 0.0096, 0.084, 0.1526], ["C", "2i", 0.0462, 0.0961, 0.6532], ["C", "2i", 0.0499, 0.84, 0.9532], ["C", "2i", 0.0694, 0.5164, 0.8689], ["C", "2i", 0.1111, 0.0138, 0.7632], ["C", "2i", 0.133, 0.4644, 0.078], ["C", "2i", 0.1266, 0.9373, 0.3797], ["C", "2i", 0.1358, 0.5338, 0.7273], ["C", "2i", 0.202, 0.4808, 0.9482], ["C", "2i", 0.2327, 0.8619, 0.9735], ["C", "2i", 0.2962, 0.0322, 0.7851], ["C", "2i", 0.3508, 0.5672, 0.3859], ["C", "2i", 0.3573, 0.9566, 0.8898], ["C", "2i", 0.4283, 0.7502, 0.672], ["C", "2i", 0.4527, 0.4031, 0.6538], ["C", "2i", 0.4837, 0.6122, 0.6579], ["H", "2i", 0.0446, 0.2353, 0.9818], ["H", "2i", 0.0653, 0.4618, 0.696], ["H", "2i", 0.0868, 0.6324, 0.6811], ["H", "2i", 0.1522, 0.1011, 0.1694], ["H", "2i", 0.1715, 0.3424, 0.4435], ["H", "2i", 0.2379, 0.4369, 0.1389], ["H", "2i", 0.223, 0.6292, 0.4187], ["H", "2i", 0.3602, 0.4647, 0.9091], ["H", "2i", 0.3441, 0.8028, 0.6026], ["H", "2i", 0.3356, 0.7525, 0.7657], ["H", "2i", 0.3957, 0.1025, 0.7176], ["H", "2i", 0.3752, 0.316, 0.6594], ["H", "2i", 0.4383, 0.1953, 0.3431], ["H", "2i", 0.5017, 0.9707, 0.905], ["O", "2i", 0.0689, 0.2667, 0.4888], ["N", "2i", 0.1438, 0.1992, 0.5869], ["N", "2i", 0.2656, 0.9634, 0.408], ["N", "2i", 0.3333, 0.4372, 0.3821], ["N", "2i", 0.3499, 0.5175, 0.681], ["Br", "2i", 0.3174, 0.7599, 0.1179]], "relaxed_in": "r²SCAN+rVV10", "starting_structure": "a measured one from the Crystallography Open Database"}, "values": {"band_gap_eV": 3.56, "gap_type": "direct", "valence_top_at": "zone-boundary point k = (0.5, 0, 0)", "conduction_bottom_at": "zone-boundary point k = (0.5, 0, 0)", "least_direct_gap_eV": 3.56, "band_gap_with_spin_orbit_eV": 3.55}, "ground_state": {"method": "r²SCAN+rVV10", "program": "dft", "energy_above_hull_meV_per_atom": 305, "band_gap_eV": 2.74, "magnetic_order": "none"}, "notes_on_the_results": {"notes": ["The valence bands are as high at Γ, to within 0.01 eV.", "The gap with spin–orbit coupling is HSE06's, less the 0.01 eV that the coupling takes from the gap in r²SCAN on this structure."]}, "run_times": {"this_property": ["HSE06 single point with band energies (72 atoms, 12 k-points, bands at 5 k-points): 33 s on 32 vCPUs (Intel Xeon).", "r²SCAN single point, 2 runs (72 atoms): 18 s (18 k-points) and 34 s (60 k-points) on 16 vCPUs (Intel Xeon).", "r²SCAN single point with band energies, 2 runs (72 atoms, 18 k-points): 33 s (bands at 64 k-points) and 52 s (bands at 67 k-points) on 16 vCPUs (Intel Xeon).", "r²SCAN+SOC single point with band energies (72 atoms, 18 k-points, with a search for the band edges over many further k-points): 56 s on 16 vCPUs (Intel Xeon).", "Together these used 69 vCPU-minutes.", "Of these, the runs added for a study of the band edges with spin–orbit coupling (methods run: r²SCAN, r²SCAN+SOC) used 51 vCPU-minutes.", "A calculation may also rest on runs that weren't added for it."]}}